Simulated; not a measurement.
{"material": "amorphous SiO₂/largely crystalline HfO₂ with an oxide layer of 50% V and 50% W", "family": "dipole layers between amorphous silica and largely crystalline hafnia", "design": {"dopant": "V", "codopant": "W", "share": 50}, "added_cations_1e14_per_cm2": {"V": 3.63, "W": 3.63}, "method": "Learned potentials made this structure. NEP89 quenched the two films, and PET-MAD relaxed them, and then, with every mass set to 25 u, melted the middle of the stack at 5000 K, held it at 3200 K for 4.5 ps, cooled it to 1400 K in 9 ps and then to 100 K, and relaxed it. r²SCAN at 500 eV (PAW, Γ point, dipole correction) then relaxed it for up to 12 steps, towards 0.12 eV/Å. Atoms tagged 0 stayed where the potentials put them, and those tagged 2 moved as one body. The undoped stacks' and crystalline oxides' values were calculated beforehand in the DFT code, with the same PAW files. A threshold shift is the vacuum step of a blank, which is the same stack with a layer of HfO₂, less this stack's. Each film's order is measured by the strongest Bragg peak of its outermost 12 cations, which is 1 in a perfect crystal. With only that many atoms, even a glass has a sizeable peak by chance. They are mostly atoms that are held during the melt, so either film can be less ordered nearer the layer. A cell counts only if a chain of bonds to oxygen joins the silica to the hafnia. By our own rule, a bond is within 1.25 times the sum of two covalent radii, or 3.1 Å for Ag, Cd, Hg, Tl, Pb, Bi and Po. This test wasn't applied to the blank's cells, or to those of the check against measurements.", "check_against_measurements": "This method missed its check: for six elements, differences between mean shifts were 0.32 V off, where 0.25 was allowed and predicting no change gives 0.44. That supports a large change's direction, and not its size. The other quantities are unchecked. No measured shift was compared for V. No measured shift was compared for W.", "limits": "There is no silicon channel, gate metal or fixed charge, and the layer was put at the interface by hand. The potentials have no explicit long-range electrostatics. PET-MAD's energies favour large dipoles more than r²SCAN's do, so it probably exaggerates differences between layers. The slab's free faces can set its gap. The melt's height is fixed by an assumed volume for each oxide, which the added thickness mostly repeats.", "zero_of_the_shifts": "The blank only adds HfO₂ to HfO₂, which should shift nothing, yet its vacuum step lies 0.26 ± 0.05 V from that of the stack with no layer, for an unknown cause. So the zero of these shifts is unsure by about that much, and those from the blank were mostly more negative than the measured ones. This layer's mean shift is negative from the blank and positive from the stack with no layer, so the calculation doesn't show which way it moves a threshold.", "threshold_shift_of_all_cells_V": {"mean": -0.227, "standard_error": 0.069, "cells": 107, "mean_from_the_stack_with_no_layer": 0.031}, "r2SCAN": {"vacuum_step_hafnia_less_silica_eV": -0.891, "slab_gap_eV": 2.066, "highest_filled_state_shares": {"O": 0.94, "Si": 0.0, "Hf": 0.05, "W": 0.01, "V": 0.0}, "lowest_empty_state_shares": {"O": 0.24, "Si": 0.0, "Hf": 0.02, "W": 0.02, "V": 0.71}, "threshold_shift_V": -0.059, "largest_force_left_eV_per_angstrom": 0.09, "dopants": {"V": {"effective_coordination_number": 4.0, "oxygen_bond_angstrom": 1.741, "share_of_its_oxygens_on_Si": 0.0, "share_of_its_oxygens_on_Hf": 0.78}, "W": {"effective_coordination_number": 3.84, "oxygen_bond_angstrom": 1.791, "share_of_its_oxygens_on_Si": 0.12, "share_of_its_oxygens_on_Hf": 0.44}}, "strongest_Bragg_peak_of_the_outermost": {"Hf": 1.0, "Si": 0.57}, "fewest_bonds_to_cut_to_part_the_films": 2, "Si_O_Si_bridges": 47, "oxygens_on_one_Si": 2, "O_O_bonds": 0}, "structure_from_the_learned_potentials": {"cell_angstrom": [10.5, 10.5, 30.0], "elements": "O O O O Si O O Si O O O Si O O Si O O Si O O O O O O O O O O Si O Si O Si O O Si O Si O O O O Si O Si O O Si O O Si Si Si O O Si O O O O O Si Si O Si Si O Si Si Si O O O O O O O O O O Hf Hf Hf Hf Hf O Hf O O Hf Hf O O O O O O O O Hf O O O Hf Hf O Hf O O Hf Hf O Hf O O Hf O O O O O O Hf O O Hf Hf Hf O O Hf Hf Hf O Hf O O O O O O O O O O W O O O O O O O O O O O V V O O V O O W O O O O V O W O W", "tags": "010000101011000010001100101101100111011101101010101010001111111000110110212121212221211122121222221122121221111222212111122112112111222211111221111111111111111111111111111111", "positions_angstrom": [[1.927, 1.31, 7.546], [7.742, 8.426, 11.9], [3.949, 4.829, 5.775], [0.362, 1.265, 5.425], [1.901, 1.433, 5.913], [4.692, 8.739, 5.291], [6.28, 6.3, 12.086], [2.369, 4.428, 5.905], [0.985, 1.297, 11.995], [0.579, 6.617, 7.349], [0.8, 6.394, 11.59], [5.331, 5.088, 11.54], [9.398, 4.539, 7.126], [5.057, 4.369, 7.976], [8.849, 8.543, 5.97], [2.846, 0.21, 5.399], [0.963, 9.063, 11.777], [0.757, 1.27, 8.662], [10.086, 7.746, 5.249], [2.122, 8.178, 5.77], [9.292, 0.069, 11.664], [8.802, 5.812, 11.62], [7.41, 8.107, 5.338], [7.438, 3.297, 8.351], [5.438, 2.254, 9.638], [5.612, 6.641, 6.584], [4.85, 7.856, 9.383], [2.322, 7.686, 9.96], [5.364, 5.053, 6.545], [0.024, 3.834, 11.708], [3.801, 2.678, 12.647], [6.166, 9.104, 7.409], [8.04, 3.655, 6.874], [2.577, 3.275, 11.758], [10.426, 5.147, 9.446], [8.695, 8.178, 9.114], [9.86, 1.13, 7.858], [0.362, 10.483, 11.303], [4.385, 1.366, 11.858], [0.965, 2.546, 9.657], [2.357, 2.89, 5.351], [8.073, 9.604, 9.579], [7.615, 6.878, 11.348], [6.804, 4.389, 6.064], [1.137, 2.744, 11.275], [1.598, 4.3, 7.36], [2.14, 8.519, 14.164], [5.981, 8.136, 6.101], [6.742, 0.467, 11.375], [1.528, 5.65, 5.15], [5.39, 0.998, 10.647], [9.491, 1.085, 6.271], [6.029, 3.618, 9.054], [8.904, 10.156, 5.819], [3.611, 9.394, 7.597], [0.962, 7.053, 5.831], [4.902, 3.909, 12.572], [10.138, 7.951, 9.819], [7.675, 7.048, 9.705], [0.74, 0.027, 9.706], [6.265, 4.531, 10.348], [7.926, 9.888, 11.175], [3.804, 7.367, 10.51], [8.875, 8.168, 7.545], [4.966, 9.235, 8.488], [0.256, 5.11, 7.864], [4.016, 5.807, 10.897], [10.228, 5.285, 11.071], [3.306, 9.262, 5.997], [0.929, 7.787, 10.779], [4.928, 10.35, 9.626], [8.444, 2.309, 6.051], [2.607, 6.636, 24.788], [3.956, 3.303, 20.065], [2.603, 1.387, 24.791], [4.296, 5.628, 19.024], [6.105, 9.076, 24.846], [9.854, 3.122, 17.605], [4.352, 1.426, 22.836], [4.677, 8.515, 19.395], [9.606, 5.265, 23.316], [4.355, 2.68, 24.421], [0.856, 7.928, 24.418], [9.703, 9.317, 18.801], [7.854, 7.929, 24.418], [1.208, 3.06, 19.672], [0.934, 6.899, 20.603], [9.812, 5.487, 21.126], [7.854, 1.429, 22.836], [0.855, 2.678, 24.419], [2.684, 4.061, 18.741], [2.606, 9.077, 24.85], [0.788, 6.855, 16.061], [0.857, 4.15, 23.03], [0.851, 1.428, 22.834], [2.606, 3.828, 24.848], [9.604, 6.633, 24.788], [7.852, 6.679, 22.834], [2.804, 10.374, 16.687], [4.41, 1.441, 20.688], [6.103, 6.636, 24.788], [9.605, 3.824, 24.842], [8.1, 6.332, 15.426], [2.608, 0.015, 23.321], [9.851, 4.191, 19.378], [6.105, 1.387, 24.791], [6.105, 5.265, 23.317], [1.105, 5.518, 18.975], [8.846, 8.317, 17.279], [0.749, 1.343, 20.699], [5.926, 4.226, 19.559], [7.855, 9.402, 23.03], [6.105, 0.016, 23.321], [9.606, 9.073, 24.842], [6.106, 3.827, 24.845], [7.959, 6.582, 20.724], [4.353, 6.677, 22.831], [7.901, 9.971, 19.608], [6.259, 2.625, 20.756], [9.384, 0.437, 17.442], [5.941, 5.587, 21.147], [4.355, 4.15, 23.031], [4.355, 7.927, 24.418], [6.052, 10.084, 17.938], [3.167, 7.73, 17.335], [7.856, 2.68, 24.419], [7.856, 1.291, 20.676], [4.632, 6.183, 16.752], [4.355, 9.4, 23.032], [2.605, 5.667, 21.186], [2.762, 9.436, 18.686], [4.214, 6.885, 20.726], [9.607, 0.015, 23.319], [0.859, 9.401, 23.032], [2.606, 5.265, 23.318], [7.855, 4.152, 23.029], [6.016, 0.118, 21.084], [9.581, 7.889, 20.38], [9.454, 2.61, 20.599], [9.641, 0.19, 21.221], [7.372, 10.146, 15.522], [9.605, 1.383, 24.791], [0.854, 6.676, 22.834], [5.449, 3.012, 17.95], [0.948, 10.438, 19.201], [2.68, 1.474, 15.83], [7.864, 4.759, 19.767], [3.829, 0.514, 19.076], [2.58, 0.641, 21.294], [7.192, 7.564, 19.059], [9.188, 5.709, 17.911], [5.889, 7.918, 16.44], [2.718, 2.672, 17.168], [5.032, 1.209, 15.93], [2.758, 5.28, 17.019], [3.978, 8.158, 11.959], [3.371, 2.208, 14.143], [6.347, 8.974, 19.791], [5.751, 2.822, 16.322], [7.465, 2.582, 16.083], [5.094, 4.244, 15.707], [8.671, 1.948, 17.327], [0.896, 7.996, 18.536], [6.421, 5.602, 17.589], [7.963, 6.698, 17.081], [7.746, 2.033, 18.709], [4.157, 6.669, 14.724], [4.702, 9.471, 14.579], [2.535, 8.156, 20.5], [1.627, 6.734, 17.372], [6.318, 8.07, 21.237], [3.75, 8.154, 13.814], [1.052, 1.445, 15.36], [5.864, 9.811, 16.207]]}, "structure_after_r2SCAN": {"cell_angstrom": [10.5, 10.5, 30.0], "elements": "O O O O Si O O Si O O O Si O O Si O O Si O O O O O O O O O O Si O Si O Si O O Si O Si O O O O Si O Si O O Si O O Si Si Si O O Si O O O O O Si Si O Si Si O Si Si Si O O O O O O O O O O Hf Hf Hf Hf Hf O Hf O O Hf Hf O O O O O O O O Hf O O O Hf Hf O Hf O O Hf Hf O Hf O O Hf O O O O O O Hf O O Hf Hf Hf O O Hf Hf Hf O Hf O O O O O O O O O O W O O O O O O O O O O O V V O O V O O W O O O O V O W O W", "tags": "010000101011000010001100101101100111011101101010101010001111111000110110212121212221211122121222221122121221111222212111122112112111222211111221111111111111111111111111111111", "positions_angstrom": [[1.927, 1.31, 7.546], [7.896, 8.517, 11.923], [3.949, 4.829, 5.775], [0.362, 1.265, 5.425], [1.901, 1.433, 5.913], [4.692, 8.739, 5.291], [6.427, 6.392, 12.121], [2.369, 4.428, 5.905], [1.129, 1.367, 11.981], [0.579, 6.617, 7.349], [0.91, 6.445, 11.547], [5.441, 5.262, 11.508], [9.398, 4.539, 7.126], [5.057, 4.369, 7.976], [8.849, 8.543, 5.97], [2.846, 0.21, 5.399], [0.965, 9.112, 11.829], [0.757, 1.27, 8.662], [10.086, 7.746, 5.249], [2.122, 8.178, 5.77], [9.37, 0.216, 11.662], [8.92, 5.871, 11.652], [7.41, 8.107, 5.338], [7.438, 3.297, 8.351], [5.496, 2.362, 9.74], [5.612, 6.641, 6.584], [4.914, 7.868, 9.36], [2.412, 7.849, 10.019], [5.364, 5.053, 6.545], [0.16, 3.893, 11.722], [3.938, 2.807, 12.447], [6.166, 9.104, 7.409], [8.04, 3.655, 6.874], [2.718, 3.339, 11.522], [10.45, 5.165, 9.447], [8.777, 8.232, 9.12], [9.86, 1.13, 7.858], [0.442, 10.557, 11.336], [4.433, 1.371, 11.836], [0.934, 2.571, 9.623], [2.357, 2.89, 5.351], [8.191, 9.672, 9.582], [7.76, 6.966, 11.39], [6.804, 4.389, 6.064], [1.229, 2.796, 11.214], [1.598, 4.3, 7.36], [2.639, 9.576, 14.027], [5.981, 8.136, 6.101], [6.796, 0.488, 11.351], [1.528, 5.65, 5.15], [5.454, 1.024, 10.623], [9.491, 1.085, 6.271], [6.056, 3.692, 9.062], [8.904, 10.156, 5.819], [3.611, 9.394, 7.597], [0.962, 7.053, 5.831], [5.07, 3.976, 12.414], [10.237, 8.001, 9.784], [7.77, 7.12, 9.751], [0.8, 0.054, 9.73], [6.286, 4.755, 10.234], [8.034, 9.97, 11.174], [3.895, 7.555, 10.564], [8.875, 8.168, 7.545], [4.966, 9.235, 8.488], [0.256, 5.11, 7.864], [4.081, 6.036, 11.07], [10.329, 5.332, 11.074], [3.306, 9.262, 5.997], [0.992, 7.867, 10.789], [4.984, 10.423, 9.554], [8.444, 2.309, 6.051], [3.26, 7.543, 24.44], [4.617, 4.195, 19.754], [3.256, 2.294, 24.443], [4.964, 6.513, 18.679], [6.758, 9.983, 24.499], [10.487, 4.028, 17.279], [5.005, 2.334, 22.489], [5.312, 9.381, 19.105], [10.259, 6.172, 22.969], [5.009, 3.587, 24.073], [1.51, 8.836, 24.071], [10.334, 10.201, 18.462], [8.507, 8.836, 24.071], [1.842, 3.968, 19.392], [1.558, 7.792, 20.279], [10.461, 6.389, 20.793], [8.508, 2.336, 22.488], [1.509, 3.586, 24.072], [3.307, 4.974, 18.489], [3.259, 9.984, 24.503], [1.453, 7.758, 15.754], [1.51, 5.057, 22.683], [1.504, 2.335, 22.487], [3.259, 4.735, 24.501], [10.257, 7.54, 24.441], [8.506, 7.586, 22.486], [3.189, 11.131, 16.485], [5.058, 2.325, 20.334], [6.757, 7.543, 24.441], [10.259, 4.732, 24.494], [8.756, 7.196, 15.091], [3.261, 0.922, 22.974], [10.476, 5.086, 19.039], [6.758, 2.294, 24.443], [6.758, 6.172, 22.97], [1.715, 6.414, 18.658], [9.487, 9.201, 16.938], [1.391, 2.235, 20.364], [6.598, 5.088, 19.21], [8.508, 10.309, 22.683], [6.758, 0.923, 22.973], [10.259, 9.98, 24.494], [6.759, 4.734, 24.498], [8.602, 7.482, 20.379], [5.006, 7.584, 22.484], [8.545, 10.861, 19.285], [6.908, 3.501, 20.422], [9.95, 1.325, 17.161], [6.582, 6.472, 20.796], [5.008, 5.057, 22.684], [5.008, 8.834, 24.071], [6.726, 10.874, 17.592], [3.815, 8.593, 17.096], [8.509, 3.587, 24.072], [8.508, 2.192, 20.328], [5.267, 7.032, 16.504], [5.008, 10.307, 22.684], [3.257, 6.532, 20.818], [3.395, 10.287, 18.463], [4.871, 7.759, 20.395], [10.26, 0.922, 22.971], [1.512, 10.308, 22.684], [3.259, 6.172, 22.971], [8.508, 5.059, 22.682], [6.657, 0.994, 20.733], [10.211, 8.787, 20.057], [10.092, 3.494, 20.254], [10.286, 1.086, 20.881], [7.994, 10.977, 15.147], [10.259, 2.29, 24.444], [1.508, 7.583, 22.486], [6.068, 3.836, 17.63], [1.573, 11.325, 18.884], [2.955, 2.242, 15.743], [8.513, 5.641, 19.466], [4.502, 1.373, 18.729], [3.231, 1.506, 20.935], [7.822, 8.452, 18.719], [9.807, 6.621, 17.603], [6.53, 8.721, 16.108], [3.31, 3.508, 16.969], [5.629, 1.981, 15.633], [3.361, 6.142, 16.744], [4.228, 8.58, 11.808], [3.539, 2.554, 13.984], [6.993, 9.873, 19.463], [6.309, 3.622, 15.996], [8.034, 3.422, 15.772], [5.656, 5.052, 15.391], [9.299, 2.855, 16.986], [1.527, 8.868, 18.244], [7.081, 6.432, 17.261], [8.584, 7.594, 16.738], [8.366, 2.969, 18.369], [4.507, 7.527, 14.567], [5.349, 10.21, 14.231], [3.172, 9.034, 20.235], [2.269, 7.613, 17.08], [6.984, 8.963, 20.91], [4.177, 8.989, 13.628], [1.284, 2.362, 15.488], [6.495, 10.655, 15.858]]}, "notes_on_the_results": {"note": "This is one small cell. Its step scatters from cell to cell by 0.6 to 1.2 V, depending on the layer, so only the mean of many is a prediction. A state's shares are as the DFT code divides it among the atoms, and another division would give other shares. In 26 of the 107 cells in the mean, cutting 3 bonds or fewer would part the two films. The other 81 have a mean shift of −0.27 ± 0.08 V."}, "run_times": ["melt and quench of 2 cells with the learned potential PET-MAD, 64 runs (174 atoms): 2,150 to 5,982 s each on 4 vCPUs (AMD EPYC, Intel Xeon).", "r²SCAN relaxation, 128 runs (174 atoms): 134 to 1,128 s each on 16 vCPUs (AMD EPYC, Intel Xeon).", "HSE06 single point (174 atoms): 727 s on 16 vCPUs (AMD EPYC)."]}